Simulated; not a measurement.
{"formula": "Li2B4O7", "space_group": "I4_1cd", "property": "the elastic constants, and the bulk, shear and Young's moduli", "method": {"name": "small strains, starting from the crystal as relaxed in PBEsol", "program": "our DFT code", "run_in": "PBEsol", "as_run": ["Our DFT code strained the relaxed crystal, in PBEsol."], "by_quantity": ["bulk modulus: PBEsol, Hill's mean"], "in_general": "The cell is strained slightly along each independent direction, its atoms are relaxed, and the elastic constants are read from the stresses, in the ground state's own method and magnetic order. The moduli are Hill's means for a dense polycrystal at 0 K. They say how a perfect crystal gives at first, and nothing of when it yields or breaks. Our DFT code, VASP or ABINIT gives the forces and stresses, and our own scripts fit the constants to them. Outside our DFT code they also relax the atoms, and they correct VASP's stress for its cutoff."}, "notes": ["Our DFT code strained the relaxed crystal, in PBEsol."], "values": {"bulk_modulus_in_GPa": 37, "shear_modulus_in_GPa": 42, "Young's_modulus_in_GPa": 91}, "structure": {"cell": {"a": 9.468, "c": 10.551}, "sites": [["Li", "16b", 0.1594, 0.175, 0], ["B", "16b", 0.0507, 0.1129, 0.7428], ["B", "16b", 0.0837, 0.3316, 0.6107], ["O", "8a", 0, 0, 0.1636], ["O", "16b", 0.0597, 0.3448, 0.0907], ["O", "16b", 0.0704, 0.1774, 0.3142], ["O", "16b", 0.1344, 0.2196, 0.6773]], "relaxed_in": "PBEsol", "starting_structure": "a measured one from the Crystallography Open Database"}, "notes_on_the_results": {"notes": ["Elastic constants in GPa (atoms relaxed under strains of about 1%, x along a and y in the plane of a and b): C₁₁ = 122, C₁₂ = −0.6, C₁₃ = 21.2, C₃₃ = 37.9, C₄₄ = 52.2, C₆₆ = 54.9.", "A polycrystal, by Hill's mean: bulk modulus 36.7 GPa, shear modulus 42.0 GPa, Young's modulus 91.2 GPa, Poisson's ratio 0.09."]}, "run_times": {"this_calculation": ["Our DFT code, PBEsol relaxation in a fixed cell for the elastic constants, 5 runs (52 atoms, 45 k-points): from 39 s (4 steps) to 2.1 min (7 steps) on 16 vCPUs, summing to 7.3 min."]}}